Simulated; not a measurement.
{"formula": "Mg2Ir5SiB2", "space_group": "P4/mbm", "property": "surface energy and work function", "of": {"face": "(1 0 0)", "terminations": ["B, with Ir at 0.50 Å beneath it as cut", "Mg, with Ir at 0.32 Å beneath it as cut"]}, "method": {"name": "r²SCAN on a slab", "program": "dft", "known_error": "In our r²SCAN tests, work functions were 0.2 eV too low on average and up to 0.7 (37 faces of 16 crystals), and five elements' mean surface energies within 21% of measurement; compounds' are untested."}, "notes": ["The surface stress is rough: in our test on one face of a metal, it went from 0.8 to 1.9 N/m with the mesh and the thickness.", "The cut breaks 22.2 Mg–Ir (2.73 to 2.93 Å), 14.8 Ir–Ir (2.80 to 2.92 Å), 11.1 Mg–B (2.63 to 2.85 Å), 7.4 Ir–B (2.17 Å) and 7.4 Ir–Si (2.52 Å) bonds per nm², for the two new faces together.", "The slab's two sides differ, so its energy and stress are their means, and any pair of numbers is in the order of the terminations.", "The slab is bare and stoichiometric. A learned potential (PET-OMat) chose its cut and starting positions, from which r²SCAN relaxed it, with its middle held. A reconstruction may have been missed, and no other thickness was tried.", "The values leave out spin–orbit coupling."], "values": {"mean_surface_energy_J_per_m2": 2.31, "work_function_eV": [5.32, 4.62], "mean_tensile_surface_stress_averaged_over_directions_N_per_m": 2.0, "outer_atoms_move_out_from_slab_middle_A": [{"B": -0.36}, {"Mg": -0.14}]}, "structure": {"cell": {"a": 9.336, "c": 2.893}, "sites": [["Mg", "4g", 0.1749, 0.6749, 0], ["Ir", "2c", 0, 0.5, 0.5], ["Ir", "8j", 0.0723, 0.2092, 0.5], ["Si", "2a", 0, 0, 0], ["B", "4g", 0.3741, 0.8741, 0]], "relaxed_in": "r²SCAN", "starting_structure": "a measured one from the Crystallography Open Database", "slab": {"atoms": 40, "thickness_A": 18.7, "surface_cell": {"a": 2.89, "b": 9.34, "gamma": 90.0}}}, "ground_state": {"method": "r²SCAN", "program": "dft", "energy_above_hull_meV_per_atom": 0, "magnetic_order": "none"}, "run_times": {"this_property": ["The learned potential PET-OMat, first guess at the structure, which DFT may not use (20 atoms): 8 s on 4 vCPUs (AMD EPYC).", "The learned potential PET-OMat, screening and relaxations of candidate slabs, 3 runs (at most 112 atoms): from 61 s (1 face) to 2.5 min (9 faces) on 16 vCPUs, summing to 4.6 min.", "r²SCAN relaxation in a fixed cell, 3 runs (cell with vacuum): from 73 s (40 atoms, 52 k-points, 4 steps) to 3.4 min (60 atoms, 26 k-points, 11 steps) on 16 vCPUs (AMD EPYC), summing to 6.9 min.", "r²SCAN relaxation in a fixed cell (80 atoms, 21 k-points, cell with vacuum, 5 steps): 6 s on one H100 GPU.", "r²SCAN single point, 3 runs (cell with vacuum): from 82 s (40 atoms, 114 k-points) to 1.7 min (60 atoms, 57 k-points) on 16 vCPUs (AMD EPYC), summing to 4.6 min.", "r²SCAN single point, 3 runs: from 2.5 min (20 atoms, 912 k-points) to 9.0 min (40 atoms, 500 k-points) on 4 vCPUs, summing to 16 min.", "r²SCAN single point (20 atoms, 798 k-points): 67 s on 4 vCPUs (Intel Xeon 6975P-C).", "Together these used 5.5 vCPU-hours and 6 s of an H100.", "These runs were for 4 cuts of its faces together."]}}